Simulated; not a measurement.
{"formula": "Ba6PdS5", "space_group": "C2/m", "property": "effective masses", "method": {"name": "r²SCAN+rVV10 without spin–orbit coupling or phonons, as the bare bands' conductivity masses, averaged over each edge's carriers at 300 K", "program": "The DFT code and BoltzTraP2 26.3.1", "known_error": "In our tests against HSE06 with spin–orbit coupling, r²SCAN's mean masses were 8% off for the electrons of 12 semiconductors and 13% off for the holes of nine, which were mostly too light."}, "notes": ["A carrier's mass is the harmonic mean over directions.", "The distance to the next band is the least at one k-point, among the states within 0.1 eV of the edge.", "Coordinates of k are in the reciprocal axes of the conventional cell.", "The remaining notes are on the crystal's structure and ground state.", "The gap in r²SCAN+rVV10 is typically 20 to 30% too narrow, by our tests."], "values": {"electron_mass_mₑ": 1.5, "electron_masses_by_direction_mₑ": {"at 5° from [10−1]": 1.2, "at 5° from [101]": 1.5, "along b": 2.2}, "electron_density_of_states_mass_mₑ": 3.2, "effective_density_of_conduction_states_at_300_K_per_cm3": 1.4e+20, "conduction_bottom_at": "zone-boundary point k = (0.5, 0.5, −0.5)", "distance_to_the_next_conduction_band_eV": 0.17, "hole_mass_mₑ": 2.1, "hole_masses_by_direction_mₑ": {"at 7° from [10−1]": 0.95, "along b": 5.3, "at 7° from [101]": 5.8}, "hole_density_of_states_mass_mₑ": 5.5, "effective_density_of_valence_states_at_300_K_per_cm3": 3.2e+20, "valence_top_at": "zone-boundary point k = (0, 0, 0.5)", "distance_to_the_next_valence_band_eV": 0.94}, "structure": {"cell": {"a": 7.839, "b": 13.577, "c": 7.838, "beta": 109.48}, "sites": [["Ba", "4i", 0.2517, 0, 0.7485], ["Ba", "8j", 0.2488, 0.3323, 0.7495], ["Pd", "2a", 0, 0, 0], ["S", "2d", 0, 0.5, 0.5], ["S", "4g", 0, 0.3335, 0], ["S", "4h", 0, 0.167, 0.5]], "relaxed_in": "r²SCAN+rVV10", "starting_structure": "a calculated one from the Alexandria database"}, "ground_state": {"method": "r²SCAN+rVV10", "program": "dft", "energy_above_hull_meV_per_atom": 41, "magnetic_order": "none"}, "run_times": {"this_property": ["r²SCAN+rVV10 single point with band energies, 5 runs (12 atoms, 3×3×3 k-mesh): from 9 s (bands at 46 k-points) to 22 s (bands at 320 k-points) on 16 vCPUs (AMD EPYC), summing to 90 s.", "BoltzTraP2, band interpolation and Boltzmann transport (12 atoms, 4 bands, 552 irreducible k-points): 5 s on 4 vCPUs (AMD EPYC).", "Together these used 24 vCPU-minutes."]}}